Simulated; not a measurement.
{"formula": "CsLa2CuSe4", "space_group": "Cmcm", "property": "lattice thermal conductivity", "of": {"temperature_K": 600}, "method": {"name": "the phonons' Boltzmann equation with three-phonon, four-phonon and isotope scattering, and wave-like tunnelling between branches, on forces from r²SCAN+rVV10", "program": "The DFT code, phono3py 4.13 and FourPhonon 1.3, with our own scripts for the force constants", "known_error": "In our tests near 300 K, some in PBEsol, crystals that were too anharmonic for this method or had imaginary modes came out at 0.3 to 4 times the measured value."}, "notes": ["An element's sites are numbered in the order in which the structure lists them.", "Wavevectors q are in the reciprocal axes of the conventional cell.", "The remaining notes are on the crystal's structure and ground state.", "r²SCAN+rVV10 puts Cu's and Ag's filled d levels too high, so such a compound's gap is typically 0.6 to 1.1 eV too narrow, and can close."], "caution": "Some of these results are doubtful; see the notes after them.", "structure": {"cell": {"a": 4.308, "b": 15.065, "c": 14.751}, "sites": [["Cs", "4c", 0, 0.104, 0.25], ["La", "8f", 0, 0.3652, 0.0601], ["Cu", "4c", 0, 0.834, 0.25], ["Se", "4a", 0, 0, 0], ["Se", "4c", 0, 0.4201, 0.25], ["Se", "8f", 0, 0.2599, 0.6133]], "relaxed_in": "r²SCAN+rVV10", "starting_structure": "a measured one from the Crystallography Open Database"}, "values": {"conductivity_W_per_m_K": null}, "ground_state": {"method": "r²SCAN+rVV10", "program": "dft", "energy_above_hull_meV_per_atom": 0, "magnetic_order": "none"}, "notes_on_the_results": {"notes": ["The conductivity isn't settled, since in displacements as large as thermal motion's at 600 K the cubic forces are 30.5% of the harmonic ones, and we trust force constants of the lattice at rest only up to 30%. Its phonons' widths are on average 6.4% of their frequencies. The fitted force constants give no imaginary phonon.", "The solution itself came to 0.99 W/(m K), as a mean over directions. That and the figures below may be far off, and count as no values. In our tests, crystals that were too anharmonic mostly came out at 0.4 to 0.9 times their measured conductivities, but CuI at 4 times. The force constants were fitted to the forces in 86 randomly displaced supercells, with Born charges found by perturbation theory with r²SCAN.", "By direction, the solution came to 1.24 W/(m K) along a, 0.80 along b and 0.92 along c.", "The heat capacity is 1.37 MJ/(m³ K). In displacements as large as classical thermal motion's, the cubic forces are 30% of the harmonic ones. The strongest bonds set that figure, which says little of a loosely held atom. Over all the modes, most of which carry little heat, the phonons' widths are on average 6.4% of their frequencies, and would be 3.4% without four-phonon scattering. Four-phonon collisions make 18% of the scattering of those that carry the heat.", "Half of the heat is carried by phonons below 33 cm⁻¹, and nine tenths below 84, in a spectrum that reaches 218. Half is carried by free paths of over 15 nm, in modes that hold 1.0% of the heat capacity. Half is carried by phonons that are faster than 1.8 km/s, and half by those that live longer than 7.8 ps. These medians follow whichever modes still carry the heat, so more scattering can raise them.", "By frequency, in steps of 20 cm⁻¹ from zero, the shares of the heat are 25, 37, 21, 6, 4 and 3%, with 4% above 120. By branch, counted from the lowest at each wavevector, the first 6 carry 25, 22, 20, 6, 5 and 2%, and the other 42 together 20%.", "These are the 8 modes with the largest shares of the heat on this mesh of 750 wavevectors, each with its number of equivalent wavevectors, its frequency, speed and lifetime, and their joint share: branch 3 at q = (0, 1/5, 0), ×2, 15 cm⁻¹, 3.5 km/s, 49 ps, 2.8%; branch 3 at q = (1/15, 0, 0), ×2, 20 cm⁻¹, 3.8 km/s, 27 ps, 2.2%; branch 3 at q = (0, 0, 1/5), ×2, 17 cm⁻¹, 3.5 km/s, 35 ps, 2.2%; branch 3 at q = (0, 1/5, 1/5), ×4, 23 cm⁻¹, 3.3 km/s, 19 ps, 1.9%; branch 1 at q = (0, 1/5, 1/5), ×4, 11 cm⁻¹, 1.8 km/s, 68 ps, 1.8%; branch 2 at q = (1/15, 1/5, 0), ×4, 13 cm⁻¹, 1.9 km/s, 53 ps, 1.8%; branch 1 at q = (1/15, 1/5, 1/5), ×8, 15 cm⁻¹, 1.9 km/s, 27 ps, 1.6%; branch 3 at q = (1/15, 0, 1/5), ×4, 25 cm⁻¹, 3.5 km/s, 14 ps, 1.6%. The modes nearest Γ also stand for the longer waves that the mesh misses, so their shares, and those of the lowest frequencies, depend on the mesh. The four-phonon rates are sampled at random, so the lifetime and share of a mode that is scattered mostly that way can be far off.", "It would be 24% higher without four-phonon scattering, the same with one isotope of each element, and the same by relaxation times, which treat every collision as resisting the flow. Tunnelling between modes gives 18% of it, or 0.18 W/(m K), which is left out of the shares of the heat above. Our own correction for the longest sound waves, which phono3py's mesh samples poorly, gives 9% of the conductivity. In grains of 100 nm, whose walls scatter every phonon, it is 0.81 W/(m K), or 82% as much. That includes 0.18 W/(m K) of tunnelling, which was calculated again with the walls' scattering added to the modes' widths. Of the heat in those grains, tunnelling aside, half is carried below 38 cm⁻¹ and nine tenths below 95, and the lowest three branches carry 61%. With tunnelling, the conductivity within such a grain is 1.05 W/(m K) along a, 0.64 along b and 0.75 along c. Tunnelling isn't calculated again for the mean values without four-phonon scattering and with one isotope of each element, but is held at 0.18 W/(m K).", "By the fitted force constants, the lowest optical mode at Γ is 34 cm⁻¹, with 43% of its kinetic energy on Se (21% on Se3 and 20% on Se1), 43% on La and 13% on Cs; and the lowest mode of the waves that double the cell, at q = (0, 0, 1/2), is 20 cm⁻¹, moving the atoms mostly along b, with 41% of its kinetic energy on Se (20% on Se3 and 11% on Se1), 37% on La and 14% on Cs. Under 40 cm⁻¹ the fit can be off by tens of cm⁻¹, and can hide a weak instability. A mode can be low because its atoms are heavy, so these shares needn't show which atom is held most loosely.", "At 600 K its phonons are strongly damped. Heat then also shifts their frequencies, which is left out, and can change the value by a third or more.", "A separate calculation of its harmonic spectrum, by frozen waves, found no imaginary mode at its own wavevectors."]}, "run_times": {"this_property": ["Drawing of randomly displaced supercells: 2 s on 4 vCPUs (AMD EPYC).", "r²SCAN+rVV10 single point, 90 runs: from 13 s (64 atoms, 2 k-points) to 2.1 min (80 atoms, 12 k-points) on 16 vCPUs (AMD EPYC), summing to 48 min.", "r²SCAN DFPT permittivity and Born charges with their ground state (16 atoms, 80 k-points, further k-points of its own for the field's response): 71 s on 16 vCPUs (AMD EPYC).", "phono3py and FourPhonon, phonon Boltzmann transport with three-phonon scattering and randomly sampled four-phonon processes, after a fit of force constants to given forces (16 atoms, 750 three-phonon q-points): 9.0 min on 16 vCPUs (AMD EPYC).", "Together these used 15 vCPU-hours."]}}